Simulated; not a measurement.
{"formula": "Rb2InP", "space_group": "Amm2", "property": "effective masses", "method": {"name": "r²SCAN+rVV10 without spin–orbit coupling or phonons, as the bare bands' conductivity masses, averaged over each edge's carriers at 300 K", "program": "The DFT code and BoltzTraP2 26.3.1"}, "notes": ["A carrier's mass is the harmonic mean over directions.", "The distance to the next band is the least at one k-point, among the states within 0.1 eV of the edge.", "Coordinates of k are in the reciprocal axes of the conventional cell."], "caution": "Some of these results are doubtful; see the notes after them.", "structure": {"cell": {"a": 4.156, "b": 5.397, "c": 13.203}, "sites": [["Rb", "2a", 0, 0, 0], ["Rb", "2b", 0.5, 0, 0.3065], ["In", "2a", 0, 0, 0.6934], ["P", "2b", 0.5, 0, 0.5745]], "relaxed_in": "r²SCAN+rVV10", "starting_structure": "a calculated one from the Alexandria database"}, "values": {"electron_mass_mₑ": 0.89, "electron_masses_by_direction_mₑ": {"along a": 0.44, "along b": 0.97, "along c": 16}, "electron_density_of_states_mass_mₑ": 2.1, "effective_density_of_conduction_states_at_300_K_per_cm3": 7.5e+19, "conduction_bottom_at": "zone-boundary point k = (0.5, 0.5, 0.5)", "distance_to_the_next_conduction_band_eV": 1.94, "hole_mass_mₑ": 0.88, "hole_masses_by_direction_mₑ": {"along c": 0.46, "along b": 1.1, "along a": 3.0}, "hole_density_of_states_mass_mₑ": 1.9, "effective_density_of_valence_states_at_300_K_per_cm3": 6.6e+19, "valence_top_at": "near k = (0, 0.39, 1)", "distance_to_the_next_valence_band_eV": 0.79}, "ground_state": {"method": "r²SCAN+rVV10", "program": "dft", "energy_above_hull_meV_per_atom": 64, "magnetic_order": "none"}, "notes_on_the_results": {"notes": ["The gap of these bands, 0.36 eV, is well under HSE06's with spin–orbit coupling, 0.69, so their edges may be other states than the real ones, or have other shapes.", "The remaining notes are on the crystal's structure and ground state.", "In r²SCAN+rVV10, a gap as narrow as this crystal's is often half the real one, or less."], "on_the_method": {"known_error": "These bands' gap is far from HSE06's, which our tests don't cover, and a light band's mass can then be off by a factor of two or more."}}, "run_times": {"this_property": ["r²SCAN+rVV10 single point with band energies, 2 runs (4 atoms, 168 k-points): 11 s (bands at 79 k-points) and 15 s (bands at 218 k-points) on 4 vCPUs (Intel Xeon).", "r²SCAN+rVV10 single point with band energies, 4 runs (4 atoms, 168 k-points): from 7 s (bands at 320 k-points) to 11 s (bands at 279 k-points) on 16 vCPUs, summing to 34 s.", "BoltzTraP2, band interpolation and Boltzmann transport (4 atoms, 2 bands, 785 irreducible k-points): 36 s on 4 vCPUs (AMD EPYC).", "Together these used 13 vCPU-minutes."]}}